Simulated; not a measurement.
{"material": "amorphous In₄₈Zn₂₆Zr₂₆ oxide", "family": "amorphous oxide semiconductors", "design": {"base": "In", "second": "Zr", "second_percent": 26, "third": "Zn", "third_percent": 26, "fourth": null, "fourth_percent": 0}, "nominal_atomic_percent": {"In": 19.2, "O": 60.0, "Zn": 10.4, "Zr": 10.4}, "method": "One cell of this glass, which learned potentials quenched from the melt and DFT then relaxed. One cell's values scatter about the glass's. Springs kept the hot anions from pairing. So fast a quench leaves more disorder than a real glass has, and the composition may really crystallise or unmix. VASP then calculated the cells in r²SCAN+rVV10 at one k-point, without spin. A cell counts as relaxed if no force is over 0.15 eV/Å. A learned potential proposes how the ions follow a strain or a field, and directions in which it slides are pinned. That can leave one cell's modulus a fifth too high. The moduli are Voigt's averages, an upper bound. Neighbours are counted within 1.32 times the cation's usual distance to its three nearest anions, and their means are over the cations. The mean bond length averages each kind of bond's median. The formation energy is from the elements' crystals and molecules, whose runs had their own cutoff and k-meshes, with no correction. The electrons' responses are plain r²SCAN's. ε∞ is from our DFT code, by perturbation theory on a 3×3×3 mesh, with the cells as VASP had relaxed them. The ions' part of κ is VASP's, with Born charges from a finite field at one k-point. The spectrum is VASP's, of independent electrons on a 3×3×3 mesh, with the empty bands raised by HSE06's shift. Tauc's line is fitted where α is 30,000 to 200,000 per cm, and no gap is given where it ends well below the cells' lowest transitions. The index is at 633 nm, from our DFT code's ε∞, with that spectrum's dispersion.", "check_against_measurements": {"summary": "Against measurements on dense films and bulk glasses of oxides and oxynitrides, this method's mean error, and its root-mean-square error in a change, were: density 1% low and 5% (45 cases); Young's modulus 18% low and 21% (29 cases); index 1% high and 3% (34 cases); dielectric constant κ 3% low and 37% (76 cases); Tauc gap 13% low and 23% (31 cases, and 1 with no value). Over amorphous materials of all sorts, they were 1% high and 2% for 50 bond lengths, and 1% high and 13% for 53 coordination numbers. No formation energy or thermal conductivity was compared. Those cases had ε∞ from VASP's finite field at one k-point, so the index and κ with our DFT code's ε∞ haven't been compared with measurements.", "properties": {"density": {"bar": "met", "least_change_taken_as_resolved": "12%"}, "Young's modulus": {"bar": "missed, with an error in a change of 21% (23% among films), against a bar of 11% and 64% for predicting no change", "least_change_taken_as_resolved": "26%"}, "refractive index": {"bar": "missed, with an error in a change of 4.1% among films, against a bar of 3.5% and 19% for predicting no change", "least_change_taken_as_resolved": "7%"}, "dielectric constant κ": {"bar": "missed, with an error in a change of 37% (45% among films), against a bar of 15% and 90% for predicting no change", "least_change_taken_as_resolved": "57%"}, "mean bond length": {"bar": "missed, with an error in a change of 2.7% among films, against a bar of 2% and 22% for predicting no change", "least_change_taken_as_resolved": "4%"}, "mean coordination number": {"bar": "missed, with an error in a change of 13% (15% among films), against a bar of 10% and 69% for predicting no change", "least_change_taken_as_resolved": "17%"}}}, "atoms_in_the_cell": {"In": 20, "O": 60, "Zn": 10, "Zr": 10}, "density_g_per_cm3": 6.247, "youngs_modulus_gpa": 107.978, "mean_coordination": 5.4, "mean_bond_length_angstrom": 2.11, "formation_energy_ev_per_atom": -2.285, "static_dielectric_constant": 17.414, "refractive_index": 2.15, "bulk_modulus_gpa": 106.19, "shear_modulus_gpa": 40.577, "electronic_dielectric_constant": 4.431, "hse06_gap_between_levels_at_gamma_ev": 2.926, "failures": [], "structure_from_the_learned_potential": {"cubic_cell_side_angstrom": 10.862, "positions_angstrom": {"In": [[9.722, 8.248, 6.332], [10.667, 10.164, 8.776], [4.381, 5.839, 4.635], [5.732, 10.148, 7.53], [7.781, 2.092, 7.417], [3.965, 2.839, 2.134], [4.631, 3.592, 7.352], [9.051, 7.159, 3.215], [4.458, 1.063, 9.97], [9.288, 2.386, 2.123], [4.858, 6.778, 8.068], [10.668, 1.432, 6.299], [6.24, 2.473, 4.723], [9.161, 10.134, 1.159], [1.41, 0.519, 1.034], [10.091, 2.617, 9.838], [8.115, 10.586, 4.518], [3.618, 5.756, 0.551], [6.698, 4.351, 10.28], [2.427, 3.244, 5.104]], "O": [[2.047, 7.977, 10.197], [3.037, 7.559, 4.611], [10.04, 10.684, 5.254], [8.931, 9.316, 7.965], [10.633, 0.598, 2.342], [9.373, 3.217, 6.412], [6.615, 3.602, 6.444], [2.654, 1.931, 3.554], [9.697, 1.181, 8.225], [7.746, 3.909, 1.45], [1.348, 0.004, 7.49], [7.855, 6.057, 10.141], [8.383, 8.446, 4.77], [9.006, 1.203, 0.316], [2.188, 4.924, 3.848], [10.38, 7.305, 9.877], [1.197, 1.78, 10.046], [7.512, 10.322, 2.531], [1.338, 2.67, 6.713], [4.795, 9.045, 1.116], [3.437, 1.049, 0.984], [4.555, 9.775, 3.536], [7.866, 8.991, 10.725], [4.711, 6.517, 2.57], [8.721, 6.474, 7.241], [7.999, 3.046, 9.339], [6.88, 0.535, 5.998], [0.657, 8.279, 5.202], [8.154, 2.03, 3.93], [4.06, 10.062, 6.3], [10.194, 8.753, 2.387], [7.836, 5.247, 4.181], [2.102, 6.774, 1.771], [5.472, 4.878, 8.689], [4.114, 10.153, 9.042], [7.351, 6.944, 2.028], [2.506, 5.345, 9.644], [0.581, 8.467, 7.733], [4.277, 2.086, 5.84], [10.501, 3.631, 0.845], [1.948, 9.403, 1.922], [10.642, 3.388, 3.502], [6.307, 1.009, 8.601], [5.204, 4.053, 3.68], [0.656, 5.825, 6.897], [10.651, 4.582, 9.183], [4.903, 7.05, 10.314], [10.636, 6.002, 4.019], [5.168, 4.293, 0.901], [5.633, 6.52, 6.101], [0.112, 9.949, 10.794], [3.354, 4.81, 6.185], [6.381, 8.28, 8.231], [2.418, 4.008, 1.231], [5.224, 1.359, 3.258], [1.986, 10.435, 4.775], [3.574, 2.594, 8.9], [10.377, 6.254, 1.467], [2.939, 7.495, 7.544], [5.99, 1.184, 0.514]], "Zn": [[2.026, 3.571, 10.146], [9.903, 4.83, 7.422], [9.139, 3.846, 4.594], [0.378, 10.016, 3.699], [6.385, 7.817, 0.606], [2.112, 1.593, 8.169], [9.658, 5.453, 10.696], [3.803, 8.718, 10.212], [7.318, 5.682, 6.1], [7.443, 1.226, 10.153]], "Zr": [[0.646, 7.963, 0.822], [1.237, 6.684, 8.736], [0.695, 4.774, 2.323], [1.367, 6.352, 5.141], [2.173, 9.189, 6.499], [8.186, 7.783, 9.097], [6.59, 5.142, 2.471], [3.759, 0.426, 4.644], [3.456, 8.248, 2.692], [5.642, 10.7, 1.966]]}}, "structure_relaxed_by_dft": {"cubic_cell_side_angstrom": 10.863, "positions_angstrom": {"In": [[9.707, 8.253, 6.331], [10.678, 10.165, 8.782], [4.373, 5.846, 4.652], [5.737, 10.155, 7.527], [7.789, 2.098, 7.417], [3.967, 2.843, 2.135], [4.627, 3.589, 7.35], [9.043, 7.162, 3.214], [4.466, 1.072, 9.968], [9.294, 2.381, 2.132], [4.864, 6.772, 8.081], [10.67, 1.426, 6.289], [6.252, 2.482, 4.718], [9.161, 10.135, 1.154], [1.419, 0.523, 1.045], [10.099, 2.62, 9.841], [8.115, 10.592, 4.512], [3.62, 5.762, 0.554], [6.704, 4.342, 10.285], [2.406, 3.249, 5.094]], "O": [[2.05, 7.981, 10.203], [3.031, 7.565, 4.626], [10.035, 10.671, 5.261], [8.935, 9.32, 7.976], [10.634, 0.6, 2.343], [9.373, 3.221, 6.404], [6.614, 3.606, 6.448], [2.654, 1.923, 3.548], [9.699, 1.186, 8.219], [7.751, 3.921, 1.452], [1.347, 0.002, 7.469], [7.849, 6.059, 10.151], [8.371, 8.453, 4.761], [9.017, 1.204, 0.31], [2.195, 4.933, 3.844], [10.381, 7.319, 9.872], [1.198, 1.77, 10.045], [7.516, 10.334, 2.521], [1.328, 2.676, 6.716], [4.787, 9.046, 1.107], [3.449, 1.036, 0.987], [4.564, 9.777, 3.529], [7.858, 8.989, 10.729], [4.706, 6.522, 2.569], [8.717, 6.472, 7.247], [8.01, 3.053, 9.334], [6.88, 0.542, 5.997], [0.641, 8.268, 5.204], [8.168, 2.022, 3.93], [4.072, 10.052, 6.291], [10.187, 8.751, 2.387], [7.826, 5.246, 4.186], [2.092, 6.771, 1.778], [5.466, 4.867, 8.7], [4.116, 10.164, 9.03], [7.341, 6.954, 2.029], [2.5, 5.354, 9.652], [0.59, 8.469, 7.731], [4.269, 2.087, 5.845], [10.507, 3.622, 0.856], [1.94, 9.4, 1.931], [10.681, 3.38, 3.514], [6.301, 1.023, 8.6], [5.199, 4.061, 3.691], [0.645, 5.828, 6.9], [10.652, 4.584, 9.19], [4.904, 7.05, 10.309], [10.611, 5.984, 4.021], [5.171, 4.296, 0.905], [5.634, 6.514, 6.115], [0.121, 9.951, 10.804], [3.34, 4.81, 6.195], [6.38, 8.287, 8.234], [2.419, 4.005, 1.227], [5.229, 1.361, 3.257], [1.994, 10.411, 4.767], [3.567, 2.598, 8.904], [10.379, 6.256, 1.461], [2.944, 7.491, 7.556], [5.997, 1.195, 0.51]], "Zn": [[2.05, 3.559, 10.139], [9.899, 4.819, 7.427], [9.171, 3.881, 4.588], [0.375, 10.008, 3.702], [6.374, 7.816, 0.6], [2.112, 1.586, 8.164], [9.656, 5.457, 10.693], [3.805, 8.73, 10.204], [7.316, 5.658, 6.114], [7.456, 1.216, 10.147]], "Zr": [[0.644, 7.967, 0.821], [1.234, 6.682, 8.73], [0.705, 4.774, 2.306], [1.35, 6.35, 5.139], [2.187, 9.175, 6.5], [8.185, 7.78, 9.095], [6.584, 5.151, 2.477], [3.76, 0.425, 4.647], [3.459, 8.253, 2.701], [5.644, 10.703, 1.956]]}}, "run_times": ["r²SCAN response to a field in our DFT code, 4 runs (98 to 105 atoms): 29 to 35 s each on one H100."]}